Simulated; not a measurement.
{"series": "Core levels of the products of the adsorption of C4F6 on Si(100)", "what_changes": "how the surface is ended", "about": "These values are gathered from the members' own records, and the series may have further members that aren't given here. A pair of members is compared in the methods that have both. The methods disagree on it if two put it in opposite orders, each by more than any stated margin, and it's otherwise too close to tell if one is within that margin. Signs are counted likewise. A percentage is null where the mean size is within the margin. Agreement between methods doesn't show that they're right.", "quantities": [{"quantity": "F 1s binding energy from the clean face's vacuum level, in eV", "methods_and_checks": ["Plane-wave PAW DFT in VASP 6.6.1, as the difference of total energies with and without a core hole, corrected on a surface for the hole's periodic images. Each functional takes the same structure, which r²SCAN+rVV10 in our DFT code relaxed, mostly from a learned potential's proposal. Each element's binding energies are tied to one measured line, so the functionals' agreement on their size shows little, and it's their changes between members that test them. The runs have a frozen core, and on our test molecules r²SCAN's 2p shifts of Al, Si, P and S were on average 6 to 7% larger than all-electron PySCF's, by up to 0.6 eV, and some metals' were off by as large a share or more. A small shift whose initial- and final-state parts nearly cancel can be off by a larger one. A member with unlike atoms of an element gives the sort that its note names. Unless the quantity names an element, that atom can be of another element from one member to the next, as the one that binds comes first. Outside metals each face has its own zero, its vacuum level, so a change of binding energy between faces includes that of their potentials, and spectra wouldn't show it as it stands. Members can differ in their site and coverage, and their own records have the known errors."], "members": [{"member": "Si(100)-(2×1), with one F on each dimer atom", "note": "1s of F, bonded to Si of the surface; its sort is unchecked against measurements", "r²SCAN": 692.32, "HSE06": 692.29, "PBEsol": 692.18}, {"member": "Si(100)-(2×1), with one H on each dimer atom", "note": "1s of F, bonded to Si of the surface; its sort is unchecked against measurements", "r²SCAN": 690.5, "HSE06": 690.39, "PBEsol": 690.41}, {"member": "Si(100)-(2×1), with one NH₂ and one H on each dimer, and every NH₂ on the same side of the row", "note": "1s of F in C4F6, bonded to C; its sort is unchecked against measurements", "r²SCAN": 690.99, "HSE06": 691.0, "PBEsol": 690.96}, {"member": "Si(100)-(2×1), with one OH and one H on each dimer, and every OH on the same side of the row", "note": "1s of F, bonded to Si of the surface; its sort is unchecked against measurements", "r²SCAN": 690.18, "HSE06": 690.11, "PBEsol": 690.08}], "agreement": {"margin": 0.1, "all methods": {"on_each_member's_sign": {"agree": 4, "disagree": 0}, "on_each_pair's_order": {"agree": 6, "disagree": 0}}, "HSE06 against r²SCAN": {"on_each_member's_sign": {"agree": 4, "disagree": 0}, "on_each_pair's_order": {"agree": 6, "disagree": 0}, "mean_difference": -0.05, "mean_absolute_difference_as_percent_of_the_mean_size": 0.0, "mean_absolute_difference_in_changes_between_members_as_percent_of_their_mean_size": 5.8}, "PBEsol against r²SCAN": {"on_each_member's_sign": {"agree": 4, "disagree": 0}, "on_each_pair's_order": {"agree": 6, "disagree": 0}, "mean_difference": -0.09, "mean_absolute_difference_as_percent_of_the_mean_size": 0.0, "mean_absolute_difference_in_changes_between_members_as_percent_of_their_mean_size": 4.9}}}, {"quantity": "shift from free C4F6's F bonded to C, in eV", "methods_and_checks": ["Plane-wave PAW DFT in VASP 6.6.1, as the difference of total energies with and without a core hole, corrected on a surface for the hole's periodic images. Each functional takes the same structure, which r²SCAN+rVV10 in our DFT code relaxed, mostly from a learned potential's proposal. Each element's binding energies are tied to one measured line, so the functionals' agreement on their size shows little, and it's their changes between members that test them. The runs have a frozen core, and on our test molecules r²SCAN's 2p shifts of Al, Si, P and S were on average 6 to 7% larger than all-electron PySCF's, by up to 0.6 eV, and some metals' were off by as large a share or more. A small shift whose initial- and final-state parts nearly cancel can be off by a larger one. A member with unlike atoms of an element gives the sort that its note names. Unless the quantity names an element, that atom can be of another element from one member to the next, as the one that binds comes first. Outside metals each face has its own zero, its vacuum level, so a change of binding energy between faces includes that of their potentials, and spectra wouldn't show it as it stands. Members can differ in their site and coverage, and their own records have the known errors."], "members": [{"member": "Si(100)-(2×1), with one F on each dimer atom", "note": "1s of F, bonded to Si of the surface; counted from free C4F6's F bonded to C (the mean of 4 such atoms, at 694.78 eV in r²SCAN); its sort is unchecked against measurements", "r²SCAN": -2.45, "HSE06": -2.54, "PBEsol": -2.57}, {"member": "Si(100)-(2×1), with one H on each dimer atom", "note": "1s of F, bonded to Si of the surface; counted from free C4F6's F bonded to C (the mean of 4 such atoms, at 694.78 eV in r²SCAN); its sort is unchecked against measurements", "r²SCAN": -4.28, "HSE06": -4.44, "PBEsol": -4.35}, {"member": "Si(100)-(2×1), with one NH₂ and one H on each dimer, and every NH₂ on the same side of the row", "note": "1s of F in C4F6, bonded to C; counted from free C4F6's F bonded to C (the mean of 6 such atoms, at 694.42 eV in r²SCAN, which lie from 693.71 to 694.79); its sort is unchecked against measurements", "r²SCAN": -3.43, "HSE06": -3.48, "PBEsol": -3.44}, {"member": "Si(100)-(2×1), with one OH and one H on each dimer, and every OH on the same side of the row", "note": "1s of F, bonded to Si of the surface; counted from free C4F6's F bonded to C (the mean of 4 such atoms, at 694.78 eV in r²SCAN); its sort is unchecked against measurements", "r²SCAN": -4.6, "HSE06": -4.72, "PBEsol": -4.68}], "agreement": {"margin": 0.1, "all methods": {"on_each_member's_sign": {"agree": 4, "disagree": 0}, "on_each_pair's_order": {"agree": 6, "disagree": 0}}, "HSE06 against r²SCAN": {"on_each_member's_sign": {"agree": 4, "disagree": 0}, "on_each_pair's_order": {"agree": 6, "disagree": 0}, "mean_difference": -0.105, "mean_absolute_difference_as_percent_of_the_mean_size": 2.8, "mean_absolute_difference_in_changes_between_members_as_percent_of_their_mean_size": 4.9}, "PBEsol against r²SCAN": {"on_each_member's_sign": {"agree": 4, "disagree": 0}, "on_each_pair's_order": {"agree": 6, "disagree": 0}, "mean_difference": -0.07, "mean_absolute_difference_as_percent_of_the_mean_size": 1.9, "mean_absolute_difference_in_changes_between_members_as_percent_of_their_mean_size": 4.7}}}, {"quantity": "C 1s binding energy from the clean face's vacuum level, in eV", "methods_and_checks": ["Plane-wave PAW DFT in VASP 6.6.1, as the difference of total energies with and without a core hole, corrected on a surface for the hole's periodic images. Each functional takes the same structure, which r²SCAN+rVV10 in our DFT code relaxed, mostly from a learned potential's proposal. Each element's binding energies are tied to one measured line, so the functionals' agreement on their size shows little, and it's their changes between members that test them. The runs have a frozen core, and on our test molecules r²SCAN's 2p shifts of Al, Si, P and S were on average 6 to 7% larger than all-electron PySCF's, by up to 0.6 eV, and some metals' were off by as large a share or more. A small shift whose initial- and final-state parts nearly cancel can be off by a larger one. A member with unlike atoms of an element gives the sort that its note names. Unless the quantity names an element, that atom can be of another element from one member to the next, as the one that binds comes first. Outside metals each face has its own zero, its vacuum level, so a change of binding energy between faces includes that of their potentials, and spectra wouldn't show it as it stands. Members can differ in their site and coverage, and their own records have the known errors."], "members": [{"member": "Si(100)-(2×1), with one F on each dimer atom", "note": "1s of C in C4F5, bonded to 2 C, and to Si of the surface; its sort is unchecked against measurements", "r²SCAN": 290.77, "HSE06": 290.91, "PBEsol": 290.78}, {"member": "Si(100)-(2×1), with one H on each dimer atom", "note": "1s of C in C4F5, bonded to 2 C, and to Si of the surface; its sort is unchecked against measurements", "r²SCAN": 289.48, "HSE06": 289.56, "PBEsol": 289.51}, {"member": "Si(100)-(2×1), with one NH₂ and one H on each dimer, and every NH₂ on the same side of the row", "note": "1s of C in C4F6, bonded to F and 2 C, and to Si of the surface; its sort is unchecked against measurements", "r²SCAN": 291.01, "HSE06": 291.18, "PBEsol": 291.03}, {"member": "Si(100)-(2×1), with one OH and one H on each dimer, and every OH on the same side of the row", "note": "1s of C in C4F5, bonded to 2 C, and to Si of the surface; its sort is unchecked against measurements", "r²SCAN": 289.39, "HSE06": 289.49, "PBEsol": 289.42}], "agreement": {"margin": 0.1, "all methods": {"on_each_member's_sign": {"agree": 4, "disagree": 0}, "on_each_pair's_order": {"agree": 5, "disagree": 0, "too_close_to_tell": 1}}, "HSE06 against r²SCAN": {"on_each_member's_sign": {"agree": 4, "disagree": 0}, "on_each_pair's_order": {"agree": 5, "disagree": 0, "too_close_to_tell": 1}, "mean_difference": 0.123, "mean_absolute_difference_as_percent_of_the_mean_size": 0.0, "mean_absolute_difference_in_changes_between_members_as_percent_of_their_mean_size": 5.0}, "PBEsol against r²SCAN": {"on_each_member's_sign": {"agree": 4, "disagree": 0}, "on_each_pair's_order": {"agree": 5, "disagree": 0, "too_close_to_tell": 1}, "mean_difference": 0.0225, "mean_absolute_difference_as_percent_of_the_mean_size": 0.0, "mean_absolute_difference_in_changes_between_members_as_percent_of_their_mean_size": 1.1}}}, {"quantity": "shift from free C4F6's C bonded to 2 C and F, in eV", "methods_and_checks": ["Plane-wave PAW DFT in VASP 6.6.1, as the difference of total energies with and without a core hole, corrected on a surface for the hole's periodic images. Each functional takes the same structure, which r²SCAN+rVV10 in our DFT code relaxed, mostly from a learned potential's proposal. Each element's binding energies are tied to one measured line, so the functionals' agreement on their size shows little, and it's their changes between members that test them. The runs have a frozen core, and on our test molecules r²SCAN's 2p shifts of Al, Si, P and S were on average 6 to 7% larger than all-electron PySCF's, by up to 0.6 eV, and some metals' were off by as large a share or more. A small shift whose initial- and final-state parts nearly cancel can be off by a larger one. A member with unlike atoms of an element gives the sort that its note names. Unless the quantity names an element, that atom can be of another element from one member to the next, as the one that binds comes first. Outside metals each face has its own zero, its vacuum level, so a change of binding energy between faces includes that of their potentials, and spectra wouldn't show it as it stands. Members can differ in their site and coverage, and their own records have the known errors."], "members": [{"member": "Si(100)-(2×1), with one F on each dimer atom", "note": "1s of C in C4F5, bonded to 2 C, and to Si of the surface; counted from free C4F6's C bonded to 2 C and F; its sort is unchecked against measurements", "r²SCAN": -3.39, "HSE06": -3.42, "PBEsol": -3.31}, {"member": "Si(100)-(2×1), with one H on each dimer atom", "note": "1s of C in C4F5, bonded to 2 C, and to Si of the surface; counted from free C4F6's C bonded to 2 C and F; its sort is unchecked against measurements", "r²SCAN": -4.69, "HSE06": -4.77, "PBEsol": -4.58}, {"member": "Si(100)-(2×1), with one NH₂ and one H on each dimer, and every NH₂ on the same side of the row", "note": "1s of C in C4F6, bonded to F and 2 C, and to Si of the surface; counted from free C4F6's C bonded to 2 C and F; its sort is unchecked against measurements", "r²SCAN": -3.15, "HSE06": -3.14, "PBEsol": -3.07}, {"member": "Si(100)-(2×1), with one OH and one H on each dimer, and every OH on the same side of the row", "note": "1s of C in C4F5, bonded to 2 C, and to Si of the surface; counted from free C4F6's C bonded to 2 C and F; its sort is unchecked against measurements", "r²SCAN": -4.78, "HSE06": -4.83, "PBEsol": -4.67}], "agreement": {"margin": 0.1, "all methods": {"on_each_member's_sign": {"agree": 4, "disagree": 0}, "on_each_pair's_order": {"agree": 5, "disagree": 0, "too_close_to_tell": 1}}, "HSE06 against r²SCAN": {"on_each_member's_sign": {"agree": 4, "disagree": 0}, "on_each_pair's_order": {"agree": 5, "disagree": 0, "too_close_to_tell": 1}, "mean_difference": -0.0375, "mean_absolute_difference_as_percent_of_the_mean_size": 1.1, "mean_absolute_difference_in_changes_between_members_as_percent_of_their_mean_size": 4.7}, "PBEsol against r²SCAN": {"on_each_member's_sign": {"agree": 4, "disagree": 0}, "on_each_pair's_order": {"agree": 5, "disagree": 0, "too_close_to_tell": 1}, "mean_difference": 0.095, "mean_absolute_difference_as_percent_of_the_mean_size": 2.4, "mean_absolute_difference_in_changes_between_members_as_percent_of_their_mean_size": 1.9}}}, {"quantity": "shift from free C4F6's C bonded to 2 F and C, in eV", "methods_and_checks": ["Plane-wave PAW DFT in VASP 6.6.1, as the difference of total energies with and without a core hole, corrected on a surface for the hole's periodic images. Each functional takes the same structure, which r²SCAN+rVV10 in our DFT code relaxed, mostly from a learned potential's proposal. Each element's binding energies are tied to one measured line, so the functionals' agreement on their size shows little, and it's their changes between members that test them. The runs have a frozen core, and on our test molecules r²SCAN's 2p shifts of Al, Si, P and S were on average 6 to 7% larger than all-electron PySCF's, by up to 0.6 eV, and some metals' were off by as large a share or more. A small shift whose initial- and final-state parts nearly cancel can be off by a larger one. A member with unlike atoms of an element gives the sort that its note names. Unless the quantity names an element, that atom can be of another element from one member to the next, as the one that binds comes first. Outside metals each face has its own zero, its vacuum level, so a change of binding energy between faces includes that of their potentials, and spectra wouldn't show it as it stands. Members can differ in their site and coverage, and their own records have the known errors."], "members": [{"member": "Si(100)-(2×1), with one F on each dimer atom", "note": "1s of C in C4F5, bonded to 2 F and C; the mean of 1 at -1.23 and 1 at -0.87 in r²SCAN; counted from free C4F6's C bonded to 2 F and C; its own record has a doubt; its sort is unchecked against measurements. At least one line's energy was slow to settle, probably as electrons drifted into a level that the hole pulls down, so every functional's value may include some or all of that transfer.", "HSE06": -1.04, "PBEsol": -1.08}, {"member": "Si(100)-(2×1), with one H on each dimer atom", "note": "1s of C in C4F5, bonded to 2 F and C; the mean of 1 at -2.32 and 1 at -2.37 in r²SCAN; counted from free C4F6's C bonded to 2 F and C; its own record has a doubt; its sort is unchecked against measurements. At least one line's energy was slow to settle, probably as electrons drifted into a level that the hole pulls down, so every functional's value may include some or all of that transfer.", "r²SCAN": -2.35, "HSE06": -2.38, "PBEsol": -2.35}, {"member": "Si(100)-(2×1), with one NH₂ and one H on each dimer, and every NH₂ on the same side of the row", "note": "1s of C in C4F6, bonded to 2 F and C, and to N of the surface; counted from free C4F6's C bonded to 2 F and C; its sort is unchecked against measurements", "r²SCAN": -1.58, "HSE06": -1.52, "PBEsol": -1.6}, {"member": "Si(100)-(2×1), with one OH and one H on each dimer, and every OH on the same side of the row", "note": "1s of C in C4F5, bonded to 2 F and C; the mean of 1 at -2.28 and 1 at -2.46 in r²SCAN; counted from free C4F6's C bonded to 2 F and C; its own record has a doubt; its sort is unchecked against measurements. At least one line's energy was slow to settle, probably as electrons drifted into a level that the hole pulls down, so every functional's value may include some or all of that transfer.", "r²SCAN": -2.37, "HSE06": -2.37, "PBEsol": -2.36}]}, {"quantity": "shift from the substrate's own line, of a surface atom that the species has changed, in eV", "methods_and_checks": ["Plane-wave PAW DFT in VASP 6.6.1, as the difference of total energies with and without a core hole, corrected on a surface for the hole's periodic images. Each functional takes the same structure, which r²SCAN+rVV10 in our DFT code relaxed, mostly from a learned potential's proposal. Each element's binding energies are tied to one measured line, so the functionals' agreement on their size shows little, and it's their changes between members that test them. The runs have a frozen core, and on our test molecules r²SCAN's 2p shifts of Al, Si, P and S were on average 6 to 7% larger than all-electron PySCF's, by up to 0.6 eV, and some metals' were off by as large a share or more. A small shift whose initial- and final-state parts nearly cancel can be off by a larger one. A member with unlike atoms of an element gives the sort that its note names. Unless the quantity names an element, that atom can be of another element from one member to the next, as the one that binds comes first. Outside metals each face has its own zero, its vacuum level, so a change of binding energy between faces includes that of their potentials, and spectra wouldn't show it as it stands. Members can differ in their site and coverage, and their own records have the known errors."], "members": [{"member": "Si(100)-(2×1), with one F on each dimer atom", "note": "2p3/2 of surface Si bonded to F and 2 Si, and to F of the species; its sort is unchecked against measurements", "r²SCAN": 2.3, "HSE06": 2.28, "PBEsol": 2.05}, {"member": "Si(100)-(2×1), with one H on each dimer atom", "note": "2p3/2 of surface Si bonded to H and 2 Si, and to F of the species; its sort is unchecked against measurements", "r²SCAN": 1.46, "HSE06": 1.45, "PBEsol": 1.27}, {"member": "Si(100)-(2×1), with one NH₂ and one H on each dimer, and every NH₂ on the same side of the row", "note": "2p3/2 of surface Si bonded to 3 Si, and to C of the species; its sort is unchecked against measurements", "r²SCAN": 0.46, "HSE06": 0.49, "PBEsol": 0.41}, {"member": "Si(100)-(2×1), with one OH and one H on each dimer, and every OH on the same side of the row", "note": "2p3/2 of surface Si bonded to O and 2 Si, and to F of the species; its sort is unchecked against measurements", "r²SCAN": 1.99, "HSE06": 1.97, "PBEsol": 1.76}], "agreement": {"margin": 0.1, "all methods": {"on_each_member's_sign": {"agree": 4, "disagree": 0}, "on_each_pair's_order": {"agree": 6, "disagree": 0}}, "HSE06 against r²SCAN": {"on_each_member's_sign": {"agree": 4, "disagree": 0}, "on_each_pair's_order": {"agree": 6, "disagree": 0}, "mean_difference": -0.005, "mean_absolute_difference_as_percent_of_the_mean_size": 1.3, "mean_absolute_difference_in_changes_between_members_as_percent_of_their_mean_size": 2.6}, "PBEsol against r²SCAN": {"on_each_member's_sign": {"agree": 4, "disagree": 0}, "on_each_pair's_order": {"agree": 6, "disagree": 0}, "mean_difference": -0.18, "mean_absolute_difference_as_percent_of_the_mean_size": 11.6, "mean_absolute_difference_in_changes_between_members_as_percent_of_their_mean_size": 10.6}}}]}